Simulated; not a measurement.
{"formula": "V3Ru4Ga", "space_group": "Pmmm", "property": "relaxed structure and formation energy", "method": {"name": "r²SCAN", "program": "dft", "known_error": "On magnetic metals in our tests, it missed measured formation enthalpies by 0.08 eV per atom and volumes by 2% on average. Its competing phases and elements may have used any of our builds. Put on one zero, their energies agreed within 0.13 meV per atom in nine of ten, but about one magnetic run in fifty ended in another state."}, "notes": ["A learned potential took the relaxation's first steps, and DFT finished it. No distortion of lower symmetry was looked for, except any that an order of spins or orbitals brings, so the crystal may be unstable against one.", "The hull is built from a list of measured and predicted phases of these elements, in the same method. Most of those were relaxed by a learned potential and then loosely by DFT, which in a few left the potential's cell as it was.", "In our tests the cohesive energies of 22 transition metals missed by 0.4 eV per atom on average, and a compound carries its elements' errors in proportion.", "The states at the Fermi level are averaged over about 0.1 eV.", "A label such as V1 counts that element's sites, in the structure's order.", "The formation energy is relative to bcc V, hcp Ru and α-Ga.", "Our list of phases has no other structure of this formula, so none was compared.", "r²SCAN can give a metal moments that are too large, or that the real one lacks, and can choose the wrong order."], "values": {"formation_energy_eV_per_atom": -0.399, "energy_above_hull_meV_per_atom": 42, "cohesive_energy_eV_per_atom": 5.65, "band_gap_eV": 0.0, "states_at_fermi_level_per_eV_per_atom": 0.82, "unenhanced_sommerfeld_coefficient_mJ_per_K2_per_mol_of_atoms": 1.92, "density_g_per_cm3": 9.73, "volume_Å3_per_atom": 13.38, "magnetic_order": "ferromagnetic", "kind_of_order_is_decided_in_this_method": true, "net_moment_μB_per_formula_unit": 1.36, "dimensions_of_bonding": 3, "is_polar": false, "nearest_neighbours_Å": {"V–Ru": 2.56, "Ru–Ga": 2.59}, "neighbours": {"V1": "8 Ru (4 at 2.56 and 4 at 2.59 Å) and 6 V at 3.00 Å", "V2": "8 Ru (2 at 2.58, 4 at 2.59 and 2 at 2.61 Å), 2 Ga at 2.97 Å and 4 V at 3.00 Å", "Ru1": "8 V (4 at 2.59 and 4 at 2.61 Å) and 6 Ru (4 at 2.96 and 2 at 3.00 Å)", "Ru2": "4 V at 2.58 Å, 4 Ga at 2.59 Å and 6 Ru (2 at 3.00 and 4 at 3.01 Å)", "Ru3": "6 V (2 at 2.56 and 4 at 2.59 Å), 2 Ga at 2.63 Å and 6 Ru (2 at 2.96, 2 at 3.00 and 2 at 3.01 Å)", "Ga": "8 Ru (4 at 2.59 and 4 at 2.63 Å), 4 V at 2.97 Å and 2 Ga at 3.00 Å"}, "lowest_mixture_of_other_formulas": [{"formula": "Ru2VGa", "space_group": "Fm-3m", "share_of_atoms": 0.5, "formation_energy_eV_per_atom": -0.554, "structure_is_from": "the Materials Project"}, {"formula": "V5Ru3", "space_group": "Cmmm", "share_of_atoms": 0.25, "formation_energy_eV_per_atom": -0.367, "structure_is_from": "Alexandria"}, {"formula": "V3Ru5", "space_group": "Pbam", "share_of_atoms": 0.25, "formation_energy_eV_per_atom": -0.29, "structure_is_by_analogy": true}], "energy_above_that_mixture_meV_per_atom": 42}, "structure": {"cell": {"a": 3, "b": 4.212, "c": 8.469}, "sites": [["V", "1a", 0, 0, 0], ["V", "2r", 0, 0.5, 0.252], ["Ru", "1f", 0.5, 0.5, 0], ["Ru", "1h", 0.5, 0.5, 0.5], ["Ru", "2s", 0.5, 0, 0.2455], ["Ga", "1c", 0, 0, 0.5]], "relaxed_in": "r²SCAN", "before_relaxation": {"source": "a calculated one from the Alexandria database", "space_group": "Pmmm", "cell": {"a": 3.009, "b": 4.253, "c": 8.532}, "sites": [["V", "1a", 0, 0, 0], ["V", "2r", 0, 0.5, 0.2505], ["Ru", "1f", 0.5, 0.5, 0], ["Ru", "1h", 0.5, 0.5, 0.5], ["Ru", "2s", 0.5, 0, 0.2459], ["Ga", "1c", 0, 0, 0.5]]}}, "run_times": {"relaxation_and_ground_state": ["The learned potential PET-OMat, first guess at the structure, which DFT may not use (8 atoms): 9 s on 4 vCPUs (AMD EPYC).", "r²SCAN single point, 8 runs (8 atoms): from 11 s (80 k-points, spin-polarised) to 21 s (448 k-points, spin-polarised, light settings) on 4 vCPUs, summing to 2.1 min.", "r²SCAN single point, 13 runs (spin-polarised): from 12 s (8 atoms, 768 k-points) to 53 s (16 atoms, 384 k-points) on 16 vCPUs (AMD EPYC), summing to 4.8 min.", "r²SCAN relaxation, 5 runs (spin-polarised): from 10 s (8 atoms, 378 k-points, 5 steps) to 76 s (16 atoms, 384 k-points, 4 steps) on 16 vCPUs (AMD EPYC), summing to 3.4 min.", "r²SCAN single point, 6 runs (16 atoms, spin-polarised, light settings): from 70 s (240 k-points) to 2.5 min (224 k-points) on 16 vCPUs (AMD EPYC), summing to 9.1 min.", "r²SCAN single point with band energies (8 atoms, 768 k-points, bands at 353 k-points, spin-polarised): 23 s on 16 vCPUs (AMD EPYC).", "Together these used 4.9 vCPU-hours."]}}